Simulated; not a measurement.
{"formula": "Ag2HgSiSe2S2", "space_group": "C2", "property": "second-order optical susceptibility", "method": {"name": "r²SCAN perturbation theory to third order, for the electrons at low frequency with the ions held", "program": "The DFT code, with our own scripts for the figures over directions", "known_error": "In our tests on CdTe, ZnGeP₂, GaAs and ZnO, whose gaps in r²SCAN are under 1.5 eV, the largest entries were 1.2, 1.2, 1.35 and 3.2 times those measured with infrared light (ZnO's by Zu et al., arXiv:2304.14532), and a smaller entry was far rougher."}, "notes": ["The response has local fields but no excitons, and keeps r²SCAN's own gap, which is about 0.7 eV on its k-mesh, though a mesh can miss the band edges.", "d is half of χ⁽²⁾, in Voigt's notation with x along a, y along b and z normal to both. Symmetry, and Kleinman's at low frequency, gives the entries that aren't listed, and all change sign in the inverted crystal.", "A powder's d is Kurtz and Perry's root mean square over orientations, which ignores phase matching. The largest d is a size, without its sign.", "The tests that give the known error had no compound of Hg.", "The values leave out spin–orbit coupling.", "The remaining notes are on the crystal's structure and ground state.", "r²SCAN puts Cu's and Ag's filled d levels too high, so such a compound's gap is typically 0.6 to 1.1 eV too narrow, and can close."], "values": {"powder_d_pm_per_V": 61.1, "largest_d_with_pump_and_harmonic_polarised_alike_pm_per_V": 98.8, "light_polarised_for_that_d": "at θ = 49° from z and φ = 63° from x", "d_pm_per_V": {"d23": -60.2, "d22": -59.1, "d16": -27.4, "d14": -24.3}, "refractive_indices_for_light_polarised": {"at θ = 67° from z and φ = 0° from x": 2.69, "along b": 2.803, "at θ = 23° from z and φ = 180° from x": 2.81}, "miller_ratio_pm_per_V": 0.207}, "structure": {"cell": {"a": 13.01, "b": 5.686, "c": 5.719, "beta": 115.34}, "sites": [["Ag", "4c", 0.2474, 0, 0.2932], ["Hg", "2a", 0, 0.567, 0], ["Si", "2b", 0, 0.0476, 0.5], ["Se", "4c", 0.1254, 0.8135, 0.8263], ["S", "4c", 0.1044, 0.2489, 0.3724]], "relaxed_in": "r²SCAN", "starting_structure": "a calculated one from the Open Quantum Materials Database"}, "ground_state": {"method": "r²SCAN", "program": "dft", "energy_above_hull_meV_per_atom": 37, "magnetic_order": "none"}, "notes_on_the_results": {"notes": ["Miller's ratio is the powder's d over the cube of the mean linear susceptibility. The run bounds its own numerical error at 0.03 pm/V in an entry of d."]}, "run_times": {"this_property": ["r²SCAN DFPT Raman tensors and χ⁽²⁾ with their ground state (8 atoms, 4×4×4 k-mesh, 10×10×10 k-mesh for the density and further k-points of its own for the field's response): 26 min on 16 vCPUs (AMD EPYC)."]}}